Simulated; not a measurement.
{"formula": "Ra2CoNbO6", "space_group": "I4/mmm", "property": "magnetic ordering temperature, exchange couplings and magnons", "method": {"name": "r²SCAN+U (U = 2.3 eV on Co) fit to collinear orders' energies, with a classical Monte Carlo", "program": "The DFT code and UppASD 6.0.2", "known_error": "On oxides and fluorides with a U it was mostly too low, and came within a quarter of the measured ordering temperature for 7 of 9 in our first test but only 1 of 11 in a second, where it gave 0.1 to 2 times the measured one, and it was far too high for a ferromagnetic iodide."}, "notes": ["These values belong to the calculated collinear order, which may well not be the real one, and another order would have others.", "The couplings are from the energies of collinear orders, with the relaxed crystal held. 14 runs were made, in cells of up to 40 atoms. The k-meshes have 16 to 32 points.", "The Curie–Weiss temperature is much rougher than an ordering temperature, and can have the wrong sign where couplings compete.", "A coupling's neighbours are the number of such pairs that an atom of its first site has, on average.", "With the same couplings, quantum spins S would have mean-field and Curie–Weiss temperatures (S + 1)/S times as large as these classical ones.", "With a U the couplings and magnons may still be too strong. Classical spins order too low, which can hide that in the temperature.", "The values leave out spin–orbit coupling.", "The remaining notes are on the crystal's structure and ground state.", "Nearly all the compounds of Ra from which the hull is built are copies of like elements' compounds, so a missing competing phase is likelier than usual.", "In our tests on oxides, the gap in r²SCAN with a U missed measured ones by 0.5 eV on average, and was about as often too wide as too narrow.", "r²SCAN+U can choose the wrong magnetic order, or give one to a crystal that really has none.", "With a U, an order of the d orbitals can distort a crystal far more than it really does."], "caution": "Some of these results are doubtful; see the notes after them.", "values": {"neel_temperature_K": null, "mean_field_temperature_K": null, "curie_weiss_temperature_K": -79, "model_keeps_the_order": null, "magnon_bandwidth_meV": null, "mean_spins_with_what_they_induce_μB": {"Co": 4.0}, "chief_couplings": [{"pair": "Co–Co", "distance_Å": 5.78, "neighbours": 4, "spins": "opposed", "J_meV": 0.3}, {"pair": "Co–Co", "distance_Å": 5.78, "neighbours": 4, "spins": "parallel", "J_meV": 0.26}, {"pair": "Co–Co", "distance_Å": 7.93, "neighbours": 2, "spins": "opposed", "J_meV": -11.3}]}, "structure": {"cell": {"a": 5.943, "c": 7.928}, "sites": [["Ra", "4d", 0, 0.5, 0.25], ["Co", "2a", 0, 0, 0], ["Nb", "2b", 0, 0, 0.5], ["O", "4e", 0, 0, 0.2379], ["O", "8h", 0.264, 0.264, 0]], "relaxed_in": "r²SCAN+U (U = 2.3 eV on Co)", "starting_structure": "a guess, made by putting other elements into another crystal's structure, with its cell estimated from like compounds, by learned potentials and a fit to DFT's volumes"}, "ground_state": {"method": "r²SCAN+U", "program": "dft", "energy_above_hull_meV_per_atom": 42, "magnetic_order": "antiferromagnetic", "kind_of_order_is_decided_in_this_method": false}, "notes_on_the_results": {"notes": ["They are fitted to E = −Σ J e·e over pairs of unit vectors, so a positive J favours parallel spins. There are 5 couplings, out to 7.9 Å, which take in those of longer bonds. Of the couplings, 2 are too small to tell from none, and taken as none. The fit misses the energies by 0.41 meV per spin, where those energies span 24 meV per spin. So large a misfit could hide weak couplings that matter, so the results are rough.", "All of one atom's couplings add up to: Co +22.4 meV. In such a sum each counts as positive where it favours this order. In the model, parallel spins lie 21 meV per spin above this order, with the structure held.", "Cooled in UppASD, the model ends in another collinear order, 0.18 meV per spin below this order. That gain is 1.6% of the cooled state's energy. In that state the Co–Co pairs at 5.78 Å that are opposed in this order have a mean cosine of +1.00, and the Co–Co pairs at 5.78 Å that are parallel in this order have a mean cosine of −1.00. The gain is under twice what the fit misses its own energies by, so it doesn't show which state is really lower.", "In a classical Monte Carlo (UppASD) the cooled state orders at 10 K, against 88 K in mean field. Since that state isn't the collinear order that was calculated, neither of its temperatures is given as a value. Its couplings of over a twentieth of the strongest join the spins only into chains. The Monte Carlo's figure then rests on what little holds the order together, and on the shape of the sample that was simulated, so it isn't given as a value. Whether and where the real crystal orders would also depend on quantum fluctuations and on the anisotropy, which is left out.", "The remaining notes are on the crystal's structure and ground state.", "The crystal's relaxation began in space group Fm-3m with 10 atoms in the primitive cell, and didn't keep that symmetry."]}, "run_times": {"this_property": ["r²SCAN+U single point, 4 runs (spin-polarised): from 63 s (20 atoms, 32 k-points) to 4.1 min (40 atoms, 16 k-points) on 4 vCPUs (Intel Xeon), summing to 10 min.", "r²SCAN+U single point, 10 runs (40 atoms, 16 k-points, spin-polarised): 39 to 92 s each on 16 vCPUs (Intel Xeon), summing to 10 min.", "UppASD, classical Heisenberg Monte Carlo temperature scan with the model's ground state (2 spins and 10 couplings per cell, supercells of some thousands of spins): 46 s on 16 vCPUs (AMD EPYC).", "Together these used 3.6 vCPU-hours."]}}